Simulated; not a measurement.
{"fragment": "SiH2CH3", "formula": "SiCH5", "face": "Mo₃Si(110)", "about": "Part of a network of reactions for the thermal atomic layer deposition of Mo3Si on itself. The slab was cut from the crystal at rev-vdW-DF2's lattice (a = 4.891 Å), and is 6.7 Å thick, with its lowest 44% of atoms held and Si outermost. In rev-vdW-DF2 it had the lowest surface energy of 15 endings of 5 low-index faces that aren't polar, each in its smallest cell, at chemical potentials midway between those of the film's equilibria with its two neighbouring solids. In rev-vdW-DF2's tests of this slab with Cl, CO and an adatom, a finer k-mesh than the energies' moved an energy of adsorption by up to 0.008 eV (0.5%), a wider cell (where the site was the same) by 0.005 eV (0.3%), and more held layers by 0.05 eV (3.1%), where the percentages are of those energies' mean size.", "method": "Plane-wave PAW DFT. rev-vdW-DF2 made the structures and vibrations, from starts that learned potentials proposed, and r²SCAN+rVV10, optB88-vdW and RPBE are single points on those structures. optB88-vdW is close kin to rev-vdW-DF2, so their agreement shows little, and RPBE has no dispersion, so it binds large fragments too weakly. A star marks what is adsorbed. Each fragment is alone in its cell on a clean face, where a film that grows is crowded and rough. Energies are electronic, with no zero-point energy unless they say so. The slab is Mo48Si24, with its lowest 32 atoms held, in a cell of 1.35 nm² by 22.5 Å, with a dipole correction. Its k-mesh is 2×2 shifted for structures and 3×3 shifted for energies, which are extrapolated from a Gaussian smearing of 0.2 eV. Each energy had a search for lower electronic states. rev-vdW-DF2's also tested for a magnet, and the other methods have spin only where it found one. Free molecules and solids were relaxed in rev-vdW-DF2 too, in cells and meshes of their own, and each method has one cutoff for them and the slab. Atoms count as bonded within 1.22 times the sum of their covalent radii plus 0.1 Å, and hollows of different stacking aren't told apart. Wavenumbers are with the slab held still, so by the reduced mass the stretch of a bond to one of its atoms is too low, by up to about half where that atom is much the lighter.", "search": "The learned potential PET-MAD relaxed 40 starts, which were made by docking it at random sites. It then tried 16 changes to the lowest. Another learned potential relaxed 96 more starts. DFT relaxed 5 of the proposed structures.", "known_errors": ["Against 9 binding energies of H, O and small molecules on Ru, Rh and Ir, derived from measurements, the mean absolute error was 0.33 eV (29% of the mean size) in rev-vdW-DF2, 0.49 (43%) in r²SCAN+rVV10, 0.33 (29%) in optB88-vdW and 0.29 (25%) in RPBE. In rev-vdW-DF2, all of them were too strong. RPBE's error is mostly that of NH₃ and two alkanes, which it binds too weakly or not at all. In rev-vdW-DF2, 7 differences between them of over 0.2 eV (0.61 on average) were 25% off, and 100% had the right sign. So rev-vdW-DF2 missed our pass mark (0.2 eV and 25%, with differences under 50% off and 85% right in sign). Trends between faces are barely tested. No measured case had a halogen, a precursor or a large ligand, or was on Mo or a compound.", "A random 75 early fragments were searched again, about three times as hard and from another seed. In rev-vdW-DF2 that found a state over 0.1 eV lower (3% of a mean formation energy) in 6 of them, by at most 0.8 eV. The larger ones among them had had about 50 to 65 starts on PET-MAD, where later ones have 112."], "first_starts_that_became_something_else_on_PET-MAD": {"SiCH3* + 2 H*": 1}, "formation_energy_eV": {"reaction": "CH4(g) + SiH4(g) → SiH2CH3* + 1.5 H2(g)", "rev-vdW-DF2": -1.08, "r²SCAN+rVV10": -1.2, "optB88-vdW": -0.9, "RPBE": -0.41, "range": "0.79 eV, 88% of their mean size (0.30 eV without RPBE)", "signs": "agree"}, "in_rev-vdW-DF2": {"bonded": "Si to 2 Mo and 2 Si; H to 1 Mo (×2)", "bonds_to_the_slab_Å": {"Si5–Si(s)": [2.42, 2.71], "Si5–Mo(s)": [2.5, 2.51], "H6–Mo(s)": [1.79], "H7–Mo(s)": [1.8]}, "own_bonds_Å": {"C1–H2": 1.1, "C1–H3": 1.1, "C1–H4": 1.1, "C1–Si5": 1.87, "Si5–H6": 1.77, "Si5–H7": 1.75}, "bader_charge_e": -0.24, "bader_charges_e": {"C1": -0.72, "H2": 0.04, "H3": 0.04, "H4": 0.04, "Si5": 1.32, "H6": -0.47, "H7": -0.48}, "work_function_eV": {"clean": 4.7, "with_it": 4.25}, "d_band_centre_of_the_bonded_atoms_when_clean_eV": -0.28, "largest_move_of_a_slab_atom_Å": 0.17, "wavenumbers_cm-1": "85 87 125 140 245 278 538 580 720 747 782 905 986 1231 1397 1399 1623 1644 2950 3026 3043", "poses_and_their_eV_above_it_on_the_structures_mesh": [["Si to 2 Mo and 2 Si; H to 1 Mo (×2)", 0.0], ["Si to 2 Mo and 2 Si; H to 1 Mo", 0.33], ["Si to 1 Mo and 1 Si; H to 1 Mo", 0.38], ["Si to 3 Mo and 1 Si; H to 1 Mo", 0.5]], "structure_Å": "C1 0.00 0.00 3.30; H2 -0.87 -0.53 3.70; H3 -0.04 1.05 3.64; H4 0.92 -0.46 3.70; Si5 0.00 -0.06 1.44; H6 1.75 0.17 1.31; H7 -1.74 0.09 1.31; Mo(s) -1.61 0.00 -0.48; Mo(s) 1.60 0.30 -0.46; Si(s) 0.05 -2.02 0.03; Si(s) -0.08 2.24 0.01"}, "run_times": ["a search for a fragment's poses with the learned potential PET-MAD (79 atoms): 223 s on 16 vCPUs (AMD EPYC).", "relaxations with a learned potential, and not DFT (79 atoms): 14 s on one shared H100.", "rev-vdW-DF2 relaxation of a slab, 6 runs (72 to 79 atoms): 31 to 354 s each on 16 vCPUs (AMD EPYC, Intel Xeon).", "rev-vdW-DF2 single point on a slab, with a search for lower electronic states, 3 runs (72 to 79 atoms): 19 to 344 s each on 16 vCPUs (AMD EPYC).", "r²SCAN+rVV10 single point on a slab, with a search for lower electronic states, 2 runs (72 to 79 atoms): 95 to 256 s each on 16 vCPUs (AMD EPYC).", "optB88-vdW single point on a slab, with a search for lower electronic states, 2 runs (72 to 79 atoms): 30 to 64 s each on 16 vCPUs (AMD EPYC).", "RPBE single point on a slab, with a search for lower electronic states, 2 runs (72 to 79 atoms): 39 to 63 s each on 16 vCPUs (AMD EPYC).", "rev-vdW-DF2 force constants of an adsorbate by finite differences in the DFT code, 2 runs (79 atoms): 426 to 669 s each on 16 vCPUs (AMD EPYC)."]}